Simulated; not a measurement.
{"film": "amorphous In–Ga–Zn oxide (In:Ga:Zn = 3:1:2)", "defect": "an oxygen vacancy", "method": "Plane-wave PAW DFT in VASP 6.6.1, with the potentials In_d, Ga_d_GW, Zn, O and H, at 450 eV, in a periodic amorphous cell of about 72 metal atoms, made self-consistent at the one k-point (¼, ¼, ¼). Each run begins with a rough one in PBEsol, which in a charged cell gives a BRMIX warning, as it starts from neutral atoms. Every run is a single point at a structure that r²SCAN relaxed in our DFT code, in a cell that a learned potential had quenched. A defect's structure is a minimum from a search about one site. It needn't be the lowest there, nor its charge the stable one. The cell has one defect for about 100 O, and a uniform background cancels any charge. Its O are matched to the perfect film's by the least movement, which also names any vacant site, and a distance from the defect is from the nearest of that site and its H. r²SCAN and LAK are meta-GGAs, and HSE06 is a screened hybrid. A shift is a core electron's binding energy, as XPS sees it, less its element's mean in the perfect cell. An initial-state shift has no hole, and is that of the depth of r²SCAN's 1s level, for the metals too. A shift with the hole comes from the cost in total energy of taking an electron from one atom's O 1s, In 3d, Ga 2p or Zn 2p shell and out of the cell, while the valence electrons relax, without spin, and the atoms and the other core electrons are held. That cost less the 1s level's depth is set against its mean over eight O, or two atoms of that metal, drawn at random from the perfect cell, and the difference is added to the initial-state shift. A defect's cell is aligned with the perfect one on the levels of the half of the atoms that lie furthest from the defect. The atoms described are any hydroxyl's O, the nearest metal to any H on metal and, where electrons are trapped, the nearby metal or pair of metals whose spheres gain most s electrons in r²SCAN. Beside an H, those must also match the metals that hold the electrons in our DFT code. If that leaves no O or no metal, the most changed one is added, which is that within 4 Å whose 1s level the defect moves most, up or down. In, Ga and Zn count as bonded to O within 2.65, 2.35 and 2.5 Å, and to H within 2.45, 2.2 and 2.25, and H to O within 1.3.", "film's_making": "The film is modelled by 7 cubic, periodic and stoichiometric cells of 168 atoms, with no surface and no hydrogen of their own. A learned potential cooled each from a melt, at 10 K/ps from 1,900 to 700 K, at no pressure. 1 more of this film's cells was dropped for beginning to crystallise. r²SCAN relaxed the cells to zero pressure, though a cube keeps a shear stress of about 1 GPa, and aged them: it put a vacancy (neutral, and +2) or a proton at each O, or a hydride beside each metal atom, relaxed, undid that and relaxed again, and kept any form that was over 0.04 eV lower with no O–O or metal–metal bond. A wider search can still find lower ones. A sputtered or ALD film isn't made so, and its structure may differ.", "known_errors": "An initial-state shift can have the wrong sign beside a defect: in our first 450 or so defects, r²SCAN's hole added 0.4 to 1.0 eV at a hydroxyl, and took 0.3 to 1.0 eV from a metal with trapped electrons, 0.2 ± 0.1 from a hydride's metal and 0.1 ± 0.2 from an O beside a vacancy. Beside a charged defect that was alone, with no free carriers, the shifts would be roughly 0.2 eV higher for each positive charge and lower for each negative one, which can be 100% of them, and that isn't added. The few drawn atoms leave the zero of the shifts with a hole unsure by about 0.04 eV, or 8% of a shift of 0.5 eV. In five defects' cells, a cutoff of 600 eV or four k-points moved r²SCAN's shifts by at most 0.01 eV, or 2% of their mean size. Between gases, such shifts were within about 5% of those of PySCF with all electrons, though each metal had only two or three gases. No larger cell was tried, and no second code has repeated a film.", "lab_check": "Against hydroxyls' measured O 1s shifts in eight crystalline hydroxides and oxyhydroxides, r²SCAN's were 14% (0.16 eV) off on average, mostly too small, which passes our bar of 25%. LAK's and HSE06's were 12% off. In amorphous InGaZnO₄, ZnGa₂O₄ and ZnAl₂O₄, seven separations of O 1s from a metal's line, less the same in that metal's own oxide, were 92% (0.23 eV) off in r²SCAN, which misses that bar, though the sources themselves scatter by 0.1 to 0.3 eV. The shifts of metal–metal bonds in GaSe and InSe had the right sign and were 33% too small, but are too few for a test. No shift at a vacancy or a hydride was checked.", "series": "XPS shifts: oxygen vacancies in amorphous In–Ga–Zn oxide (In:Ga:Zn = 3:1:2)", "cell": {"name": "cell 2, site 140", "atoms_with_no_defect": "In36 Ga12 Zn24 O96", "side_Å": 12.87, "film's_density_g/cm³": 6.19}, "charge": "0", "metals_about_the_vacant_site_in_the_perfect_film": "InGa2Zn", "atoms_within_4_Å_of_the_defect_or_described_below,_by_their_numbers_in_this_cell,_xyz_in_Å": "the vacant site: 0.00 0.00 0.00; In 0: -0.99 -1.38 0.07; Ga 47: -0.33 1.78 -0.90; Zn 64: 0.22 0.09 2.05; O 78: 1.52 1.16 -0.81; Ga 36: 1.67 -0.63 -1.30; O 164: -2.06 1.36 -0.44; O 132: 0.42 -0.86 -2.64; O 87: 1.94 -2.07 -0.27; O 148: -1.40 -1.14 2.41; O 154: 0.12 3.12 0.32; O 126: 0.98 1.66 2.83; O 130: -1.73 1.52 2.58; O 121: 1.37 -1.39 2.89; O 106: -0.41 -3.39 0.78; O 150: -0.33 2.26 -2.67; O 77: -2.91 -2.11 -0.20; In 35: 1.57 -3.05 1.50; Zn 70: 0.22 0.73 -3.73; In 14: 2.16 3.23 -0.12; O 153: 3.76 -0.29 1.15", "about_this_form": ["In r²SCAN this form's highest filled level lies over the conduction edge or within 0.3 eV of it, so in a larger cell the band may take its electrons."], "atoms": [{"line": "O 1s of atom 78", "is": "the most changed O within 4 Å", "neighbours_(and_how_many_O_each_metal_has)": "Ga at 1.86 Å (4 O), Ga at 1.96 Å (4 O), In at 2.27 Å (5 O), In at 2.57 Å (6 O)", "from_the_defect_Å": 2.08, "in_the_perfect_film": "Ga at 1.83 Å (5 O), In at 2.08 Å (5 O), In at 2.11 Å (6 O)", "moved_from_there_Å": 0.53, "initial-state_shift_in_r²SCAN_eV": 0.38, "of_which_the_change_from_the_perfect_film_eV": 0.7, "shift_with_the_hole_eV": {"r²SCAN": 0.28, "LAK": 0.26, "HSE06": 0.27}}, {"line": "In 3d of atom 0", "is": "a metal with a share of the trapped electrons", "neighbours": "O at 2.07, 2.22 and 2.39 Å; nearest metal Zn at 2.75 Å", "from_the_defect_Å": 1.7, "in_the_perfect_film": "O at 2.08, 2.11, 2.14, 2.17, 2.43 and 2.48 Å; nearest metal Ga at 2.91 Å", "moved_from_there_Å": 0.81, "s_electrons_gained_in_r²SCAN": 0.23, "initial-state_shift_in_r²SCAN_eV": 0.16, "of_which_the_change_from_the_perfect_film_eV": -0.05, "shift_with_the_hole_eV": {"r²SCAN": -0.64, "LAK": -0.66, "HSE06": -0.74}}], "other_atoms_within_4_Å": {"columns": "the atom (and its neighbours), its distance from the defect in Å, its initial-state shift in r²SCAN, and the change in that from the perfect film, in eV", "rows": ["Ga 47 (4 O) 2.03 0.12 0.33", "Zn 64 (4 O) 2.07 0.72 0.82", "Ga 36 (4 O, was 5 O) 2.21 -0.16 0.03", "O 164 (In2Ga) 2.51 0.07 0.40", "O 132 (InGaZn, was In2GaZn) 2.81 -0.02 -0.23", "O 87 (InGaZn, was In2GaZn) 2.85 -0.55 -0.27", "O 148 (InGaZn3, was GaZn3) 3.02 -0.37 0.31", "O 154 (In2GaZn) 3.13 0.17 0.04", "O 126 (In2Zn) 3.42 -0.13 0.19", "O 130 (In2GaZn, was In2Ga) 3.46 -0.11 0.30", "O 121 (In2Zn2) 3.49 0.25 0.12", "O 106 (In4) 3.51 -0.19 0.03", "O 150 (InGaZn) 3.51 -0.25 -0.02", "O 77 (InGaZn2) 3.60 -0.31 -0.20", "In 35 (6 O) 3.74 -0.28 -0.03", "Zn 70 (4 O) 3.81 -0.31 -0.05", "In 14 (5 O) 3.89 -0.10 0.30", "O 153 (In2Zn) 3.94 -0.37 0.00"]}, "initial-state_shifts_in_r²SCAN_of_the_cell's_95_O": {"mean_change_from_the_perfect_film_of_the_13_within_4_Å_eV": 0.1, "greatest_eV": {"here": 1.06, "at_the_same_sites_in_the_perfect_film": 1.02}, "number_over_+0.8_eV": {"here": 1, "at_the_same_sites_in_the_perfect_film": 1}}, "mean_seconds_for_one_hole_on_16_vCPUs,_with_the_last_two_starting_from_r²SCAN's_orbitals": {"the start in PBEsol": 214, "r²SCAN": 336, "LAK": 496, "HSE06": 2022}, "run_times": ["r²SCAN ground state, with core levels and field gradients, in VASP, 2 runs (167 to 168 atoms): 549 to 661 s each on 16 vCPUs (AMD EPYC, Intel Xeon).", "single points with a core hole in r²SCAN, then LAK, then HSE06, in VASP, 2 runs (167 atoms): 2,235 to 3,906 s each on 16 vCPUs (AMD EPYC, Intel Xeon).", "LAK ground state, with core levels and field gradients, in VASP (167 atoms): 624 s on 16 vCPUs (Intel Xeon).", "HSE06 ground state, with core levels and field gradients, in VASP (167 atoms): 4,392 s on 16 vCPUs (AMD EPYC)."]}